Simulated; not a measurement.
{"formula": "MgAg4P2", "space_group": "R-3m", "property": "relaxed structure and formation energy", "method": {"name": "r²SCAN", "program": "dft", "known_error": "On compounds other than oxides and halides in our tests, it missed measured formation enthalpies by 0.06 eV per atom and volumes by 1.6% on average. Its competing phases and elements may have used any of our builds. Put on one zero, their energies agreed within 0.13 meV per atom in nine of ten, but about one magnetic run in fifty ended in another state."}, "notes": ["The hull is built from a list of measured and predicted phases of these elements, in the same method. Most of those were relaxed by a learned potential and then loosely by DFT, which in a few left the potential's cell as it was.", "In our tests the cohesive energies of 22 transition metals missed by 0.4 eV per atom on average, and a compound carries its elements' errors in proportion.", "A label such as Ag1 counts that element's sites, in the structure's order.", "The formation energy is relative to hcp Mg, fcc Ag and black P (measured enthalpies usually start from red P or else from white P, which lies higher).", "Our list of phases has no other structure of this formula, so none was compared."], "caution": "Some of these results are doubtful; see the notes after them.", "structure": {"cell": {"a": 4.448, "c": 21.526}, "sites": [["Mg", "3a", 0, 0, 0], ["Ag", "6c", 0, 0, 0.143], ["Ag", "6c", 0, 0, 0.4148], ["P", "6c", 0, 0, 0.265]], "relaxed_in": "r²SCAN", "before_relaxation": {"source": "a guess, made by putting other elements into a structure that a learned potential had relaxed, and scaling its cell", "space_group": "R-3m", "cell": {"a": 4.105, "c": 24.465}, "sites": [["Mg", "3a", 0, 0, 0], ["Ag", "6c", 0, 0, 0.145], ["Ag", "6c", 0, 0, 0.4389], ["P", "6c", 0, 0, 0.2411]]}}, "values": {"formation_energy_eV_per_atom": -0.016, "energy_above_hull_meV_per_atom": 215, "cohesive_energy_eV_per_atom": 2.87, "band_gap_eV": 0.0, "states_at_fermi_level_per_eV_per_atom": 0.03, "unenhanced_sommerfeld_coefficient_mJ_per_K2_per_mol_of_atoms": 0.08, "density_g_per_cm3": 6.99, "volume_Å3_per_atom": 17.57, "magnetic_order": "none", "dimensions_of_bonding": 3, "is_polar": false, "nearest_neighbours_Å": {"Ag–P": 2.58, "Mg–P": 2.96}, "neighbours": {"Mg": "6 P at 2.96 Å and 8 Ag (2 at 3.08 and 6 at 3.11 Å) [MgP₆ octahedron, angles 83 to 97°]", "Ag1": "4 P (1 at 2.63 and 3 at 3.03 Å), 6 Ag (3 at 2.76 and 3 at 2.89 Å) and 1 Mg at 3.08 Å [AgP₄ tetrahedron, uneven bonds, angles 94 to 122°]", "Ag2": "4 P (3 at 2.58 and 1 at 3.22 Å), 3 Ag at 2.89 Å and 3 Mg at 3.11 Å", "P": "8 Ag (4 at 2.58 to 2.63 and 4 at 3.03 to 3.22 Å) and 3 Mg at 2.96 Å"}, "lowest_mixture_of_other_formulas": [{"formula": "Ag", "share_of_atoms": 0.571}, {"formula": "MgP4", "space_group": "P2_1/c", "share_of_atoms": 0.286, "formation_energy_eV_per_atom": -0.399, "structure_is_from": "the Materials Project"}, {"formula": "Mg3P2", "space_group": "Ia-3", "share_of_atoms": 0.143, "formation_energy_eV_per_atom": -0.824, "structure_is_from": "the Materials Project"}], "energy_above_that_mixture_meV_per_atom": 215}, "notes_on_the_results": {"notes": ["DFT reaches this structure both by itself and after a learned potential has taken the relaxation's first steps. No distortion of lower symmetry was looked for, except any that an order of spins or orbitals brings, so the crystal may be unstable against one.", "The states at the Fermi level are averaged over about 0.1 eV. Its bands overlap so little that this average may be what gives it most of them, so they and the Sommerfeld coefficient are only rough.", "In a separate calculation of its elastic constants at 0 K, a strain lowered the structure's energy, so it came out mechanically unstable. These values are for it undistorted.", "The crystal's relaxation moved far from the starting structure.", "Through its 6 P, Mg shares faces with 8 Ag, edges with 6 Mg, and corners with 24 Ag. Through its 4 P, Ag1 shares a face with 1 Mg, edges with 6 Ag, and corners with 9 Mg and 16 Ag (Ag–P–Ag 84 to 180°). Through its 4 P, Ag2 shares faces with 3 Mg, edges with 6 Ag, and corners with 3 Mg and 16 Ag (Ag–P–Ag 84 to 180°).", "No lower state came from starting with parallel spins.", "It has no gap, as the valence and conduction bands overlap, by at least 0.12 eV.", "Its bands, in r²SCAN, touch or overlap only slightly, and that functional can close a real gap."]}, "run_times": {"relaxation_and_ground_state": ["The learned potential PET-MAD, first guess at the structure, which DFT may not use (7 atoms): 15 s on 4 vCPUs (Intel Xeon).", "r²SCAN single point, 6 runs (7 atoms): from 5 s (256 k-points, light settings) to 14 s (256 k-points, spin-polarised, light settings) on 4 vCPUs (Intel Xeon), summing to 55 s.", "r²SCAN relaxation, 3 runs (7 atoms): from 6 s (108 k-points, 2 steps) to 16 s (196 k-points, 7 steps) on 4 vCPUs (Intel Xeon), summing to 35 s.", "r²SCAN single point with band energies, 3 runs (7 atoms, 392 k-points): from 8 s (bands at 7 k-points) to 14 s (bands at 180 k-points) on 4 vCPUs (Intel Xeon), summing to 31 s.", "r²SCAN single point with band energies (7 atoms, 392 k-points, bands at 664 k-points): 18 s on 16 vCPUs (Intel Xeon).", "Together these used 14 vCPU-minutes."]}}